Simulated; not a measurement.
{"fragment": "Ni(CH3N(CH3)CH2CHN(CH3)CH3)", "formula": "NiC6H15N2", "face": "NiAl(110)", "about": "Part of a network of reactions for the thermal atomic layer deposition of NiAl on itself. The slab was cut from the crystal at rev-vdW-DF2's lattice (a = 2.881 Å), and is 6.2 Å thick, with its lowest 50% of atoms held and Al and Ni outermost. In rev-vdW-DF2 it had the lowest surface energy of 8 endings of 5 low-index faces that aren't polar, each in its smallest cell, at chemical potentials midway between those of the film's equilibria with its two neighbouring solids. In rev-vdW-DF2's tests of this slab with Cl, CO and an adatom, a finer k-mesh than the energies' moved an energy of adsorption by up to 0.02 eV (1.2%), a wider cell (where the site was the same) by 0.01 eV (1.1%), and more held layers by 0.04 eV (2.9%), where the percentages are of those energies' mean size.", "method": "Plane-wave PAW DFT. rev-vdW-DF2 made the structures and vibrations, from starts that learned potentials proposed, and r²SCAN+rVV10, optB88-vdW and RPBE are single points on those structures. optB88-vdW is close kin to rev-vdW-DF2, so their agreement shows little, and RPBE has no dispersion, so it binds large fragments too weakly. A star marks what is adsorbed. Each fragment is alone in its cell on a clean face, where a film that grows is crowded and rough. Energies are electronic, with no zero-point energy unless they say so. The slab is Al32Ni32, with its lowest 32 atoms held, in a cell of 0.94 nm² by 25 Å, with a dipole correction. Its k-mesh is 2×2 shifted for structures and 3×3 for energies, which are extrapolated from a Gaussian smearing of 0.2 eV. Each energy had a search for lower electronic states. rev-vdW-DF2's also tested for a magnet, and the other methods have spin only where it found one. Free molecules and solids were relaxed in rev-vdW-DF2 too, in cells and meshes of their own, and each method has one cutoff for them and the slab. Atoms count as bonded within 1.22 times the sum of their covalent radii plus 0.1 Å, and hollows of different stacking aren't told apart. Wavenumbers are with the slab held still, so by the reduced mass the stretch of a bond to one of its atoms is too low, by up to about half where that atom is much the lighter.", "search": "The learned potential PET-MAD relaxed 112 starts, which were made by docking it at random sites. It then tried 96 changes to the lowest. Another learned potential relaxed 144 more starts. DFT relaxed 5 of the proposed structures.", "known_errors": ["Against 9 binding energies of H, O and small molecules on Ru, Rh and Ir, derived from measurements, the mean absolute error was 0.33 eV (29% of the mean size) in rev-vdW-DF2, 0.49 (43%) in r²SCAN+rVV10, 0.33 (29%) in optB88-vdW and 0.29 (25%) in RPBE. In rev-vdW-DF2, all of them were too strong. RPBE's error is mostly that of NH₃ and two alkanes, which it binds too weakly or not at all. In rev-vdW-DF2, 7 differences between them of over 0.2 eV (0.61 on average) were 25% off, and 100% had the right sign. So rev-vdW-DF2 missed our pass mark (0.2 eV and 25%, with differences under 50% off and 85% right in sign). Trends between faces are barely tested. No measured case had a halogen, a precursor or a large ligand, or was on Mo or a compound.", "In all 26 whole reactions that were checked against tabulated enthalpies (of metal halides, carbonyls and RuO₄), all four methods put the way from the gaseous precursor to the film too far uphill, by a mean 1.6 to 1.9 eV a molecule (47% to 57% of the mean size). Their spread doesn't show this error, and how it's shared among the steps is unknown.", "A random 75 early fragments were searched again, about three times as hard and from another seed. In rev-vdW-DF2 that found a state over 0.1 eV lower (3% of a mean formation energy) in 6 of them, by at most 0.8 eV. The larger ones among them had had about 50 to 65 starts on PET-MAD, where later ones have 112."], "formation_energy_eV": {"reaction": "Ni(solid) + 6 CH4(g) + 2 NH3(g) → Ni(CH3N(CH3)CH2CHN(CH3)CH3)* + 7.5 H2(g)", "rev-vdW-DF2": 5.37, "r²SCAN+rVV10": 6.11, "optB88-vdW": 5.2, "RPBE": 8.09, "range": "2.89 eV, 47% of their mean size (0.91 eV without RPBE)", "signs": "agree"}, "in_rev-vdW-DF2": {"bonded": "Ni to 2 Al and 2 Ni; N to 1 Al", "bonds_to_the_slab_Å": {"Ni1–Ni(s)": [2.28, 2.42], "Ni1–Al(s)": [2.41, 2.57], "N16–Al(s)": [2.29]}, "own_bonds_Å": {"Ni1–N6": 1.98, "C2–N6": 1.47, "N6–C7": 1.47, "Ni1–C11": 1.9, "N6–C11": 1.44, "C11–C13": 1.51, "C13–N16": 1.49, "N16–C17": 1.48, "N16–C21": 1.48}, "bader_charge_e": -0.47, "bader_charges_e": {"Ni1": -0.32, "C2": 0.32, "N6": -0.99, "C7": 0.32, "C11": 0.17, "C13": 0.3, "N16": -1.06, "C17": 0.28, "C21": 0.28}, "work_function_eV": {"clean": 4.89, "with_it": 2.89}, "d_band_centre_of_the_bonded_atoms_when_clean_eV": -1.53, "largest_move_of_a_slab_atom_Å": 0.39, "wavenumbers_cm-1": "49 66 68 108 120 124 136 154 173 193 214 235 255 264 283 305 314 344 407 431 440 488 495 518 792 820 836 935 980 1006 1014 1033 1074 1077 1104 1128 1138 1149 1195 1218 1256 1279 1321 1370 1382 1390 1405 1414 1417 1422 1425 1430 1436 1438 1447 1448 1449 2794 2879 2883 2883 2891 2959 2979 2989 2992 2996 2998 3016 3029 3035 3036", "poses_and_their_eV_above_it_on_the_structures_mesh": [["Ni to 2 Al and 2 Ni; N to 1 Al", 0.0], ["Ni to 2 Al and 2 Ni; N to 1 Al", 0.17], ["Ni to 2 Al and 2 Ni", 0.31]], "structure_Å": "Ni1 0.00 0.00 1.48; C2 0.07 -1.33 4.07; H3 -0.03 -1.17 5.16; H4 1.13 -1.32 3.79; H5 -0.35 -2.31 3.81; N6 -0.65 -0.30 3.32; C7 -2.09 -0.31 3.60; H8 -2.47 -1.33 3.41; H9 -2.63 0.37 2.93; H10 -2.30 -0.04 4.66; C11 0.05 0.95 3.12; H12 1.04 0.92 3.60; C13 -0.69 2.25 3.29; H14 -1.69 2.22 2.83; H15 -0.81 2.49 4.37; N16 0.01 3.42 2.67; C17 -0.73 4.64 3.09; H18 -0.67 4.76 4.19; H19 -0.29 5.52 2.59; H20 -1.78 4.55 2.77; C21 1.40 3.52 3.16; H22 2.00 2.70 2.74; H23 1.43 3.50 4.26; H24 1.84 4.46 2.80; Al(s) -1.60 0.98 -0.04; Al(s) 1.64 -1.33 0.02; Ni(s) 1.01 1.19 -0.19; Ni(s) -0.91 -1.54 -0.16; Al(s) 0.02 3.35 0.38"}, "run_times": ["a search for a fragment's poses with the learned potential PET-MAD (88 atoms): 729 s on 16 vCPUs (AMD EPYC).", "relaxations with a learned potential, and not DFT (88 atoms): 27 s on one shared H100.", "rev-vdW-DF2 relaxation of a slab, 6 runs (64 to 88 atoms): 23 to 774 s each on 16 vCPUs (AMD EPYC, Intel Xeon).", "rev-vdW-DF2 single point on a slab, with a search for lower electronic states, 3 runs (64 to 88 atoms): 12 to 200 s each on 16 vCPUs (AMD EPYC).", "r²SCAN+rVV10 single point on a slab, with a search for lower electronic states, 2 runs (64 to 88 atoms): 68 to 396 s each on 16 vCPUs (AMD EPYC, Intel Xeon).", "optB88-vdW single point on a slab, with a search for lower electronic states, 2 runs (64 to 88 atoms): 25 to 113 s each on 16 vCPUs (AMD EPYC).", "RPBE single point on a slab, with a search for lower electronic states, 2 runs (64 to 88 atoms): 17 to 40 s each on 16 vCPUs (AMD EPYC, Intel Xeon).", "rev-vdW-DF2 force constants of an adsorbate by finite differences in the DFT code, 4 runs (88 atoms): 347 to 933 s each on 16 vCPUs (AMD EPYC, Intel Xeon)."]}